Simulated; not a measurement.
{"formula": "Sr2NbN3", "space_group": "C2/c", "property": "spin–orbit splittings at the band edges", "method": {"name": "r²SCAN with spin–orbit coupling", "program": "dft", "known_error": "In our tests on 11 semiconductors with no atom heavier than tellurium, r²SCAN's split-off energies were typically 5% under the measured ones (in Carrier and Wei, arXiv:cond-mat/0403409), while its gaps are usually too narrow, and its spin splittings have had only one test against measurement (Sakano et al., arXiv:1205.3005)."}, "notes": ["The bands, and so the gap, were made self-consistent with spin–orbit coupling, with no atom moved.", "The crystal has an inversion, which with time reversal keeps every level twofold, so no band's spins are split.", "Coordinates of k are in the reciprocal axes of the conventional cell.", "The remaining notes are on the crystal's structure and ground state.", "A crystal with this formula and space group has been made, but this one began from another, predicted structure, and needn't have the same arrangement of atoms.", "The gap in r²SCAN is typically 20 to 30% too narrow, by our tests."], "structure": {"cell": {"a": 10.952, "b": 7.151, "c": 6.055, "beta": 117.73}, "sites": [["Sr", "8f", 0.1673, 0.0908, 0.0791], ["Nb", "4e", 0, 0.4233, 0.25], ["N", "4e", 0, 0.1523, 0.25], ["N", "8f", 0.134, 0.4426, 0.0589]], "relaxed_in": "r²SCAN", "starting_structure": "a guess, made by putting other elements into another crystal's structure, and relaxing or resizing it with learned potentials"}, "values": {"r²SCAN_gap_without_the_coupling_eV": 1.4, "r²SCAN_gap_with_the_coupling_eV": 1.4, "valence_top_at": "Γ", "conduction_bottom_at": "near k = (0.52, 0, −0.31)", "valence_spin_splitting_meV": 0, "valence_spin_splitting_coefficient_α_eV_Å": 0, "conduction_spin_splitting_meV": 0, "conduction_spin_splitting_coefficient_α_eV_Å": 0}, "ground_state": {"method": "r²SCAN", "program": "dft", "energy_above_hull_meV_per_atom": 96, "magnetic_order": "none"}, "notes_on_the_results": {"notes": ["Without the coupling, neither edge is a threefold level that lies clear of the other bands, so no split-off energy is given.", "The remaining notes are on the crystal's structure and ground state.", "The crystal lies 96 meV per atom above another structure of this formula, one from the Materials Project in space group C2/c too but with its atoms arranged differently."]}, "run_times": {"this_property": ["r²SCAN+SOC single point with band energies (12 atoms, 48 k-points, with a search for the band edges over many further k-points): 12 s on 16 vCPUs (Intel Xeon)."]}}